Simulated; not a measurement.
{"formula": "Ho8CoGa3", "space_group": "P6_3mc", "property": "orbital make-up of the electronic states", "method": {"name": "r²SCAN, with Löwdin's projections of the states", "program": "our DFT code", "known_error": "In our tests on 61 crystals, our DFT code and VASP agreed within 0.05 eV on a centre and 1 point on a share nine times in ten, but another choice of orbitals often changes a share by 10 to 60% of itself, and typically moves a centre by 0.1 eV, or by 0.3 for an early metal's d and 0.7 for a metal's p."}, "notes": ["Our DFT code projects the states on free atoms' orbitals, made orthogonal by Löwdin's method, and our own script averages over energy, so counts and shares are approximate.", "A shell's centre is the mean energy of the middle 80% of its filled states, over all its element's atoms, and its marks are the means around their 10% and 90% points. Its count includes its share of the bonds, so a formally empty shell has one too.", "Energies are from the Fermi level, and states are counted down to −12 eV, or −17 for Ho 5d, Ga 4s and Ga 4p. A shell may have gaps between its marks, so its centre is a mean and needn't be a level. Weight in a distant band can pull a mark far out, and the centre too.", "Densities of states are of both spins, and are converged to about 5%, except beside narrow peaks and in dips. Those at the Fermi level are averaged over about 0.1 eV, so beside a steep edge they take in its tail.", "The rest of the states lies in shells that aren't named, such as most elements' outer s, or in no orbital, as between the atoms. Most metals' empty p shells aren't projected on, so their neighbours' counts and shares take in part of that weight.", "The d shell of Ho is wide enough to take in part of the neighbours' states, so its weight in the filled states and at the Fermi level can be too high.", "The remaining notes are on the crystal's structure and ground state.", "Ho is calculated as trivalent, with its 4f electrons held in the core, so their moment and levels are left out. Its PAW file is pslibrary's, regenerated with an added f projector that was set by agreement with VASP."], "caution": "The crystal's structure or ground state is in some doubt; see the notes after the results.", "structure": {"cell": {"a": 9.889, "c": 6.873}, "sites": [["Ho", "2a", 0, 0, 0], ["Ho", "2b", "1/3", "2/3", 0.0978], ["Ho", "6c", 0.1728, 0.8272, 0.7791], ["Ho", "6c", 0.4632, 0.5368, 0.4787], ["Co", "2b", "1/3", "2/3", 0.7122], ["Ga", "6c", 0.1638, 0.8362, 0.2281]], "relaxed_in": "r²SCAN", "starting_structure": "a calculated one from the Materials Project"}, "values": {"filled_shells": {"Ho 5d": {"electrons_per_atom": 2.1, "centre_eV": -1.71, "lower_mark_eV": -4.5, "upper_mark_eV": -0.5}, "Co 3d": {"electrons_per_atom": 7.9, "centre_eV": -1.69, "lower_mark_eV": -2.2, "upper_mark_eV": -1.1}, "Ga 4s": {"electrons_per_atom": 1.2, "centre_eV": -6.48, "lower_mark_eV": -7.2, "upper_mark_eV": -4.6}, "Ga 4p": {"electrons_per_atom": 2.5, "centre_eV": -1.88, "lower_mark_eV": -3.5, "upper_mark_eV": -0.7}}, "states_at_the_fermi_level_per_eV_per_atom": 0.05, "mean_states_per_eV_per_atom_in_ranges_from_the_fermi_level": {"−1.5 to 0 eV": 0.78, "−0.3 to 0 eV": 0.25, "0 to 0.3 eV": 0.33, "0 to 1.5 eV": 0.93}, "shares_at_the_fermi_level_percent": {"Ho 5d": 68, "Ga 4p": 11, "Co 3d": 7, "Ga 4s": 1, "the rest": 12}, "states_at_the_fermi_level_per_eV_per_atom_of_its_element": {"Ho 5d": 0.051, "Co 3d": 0.045, "Ga 4s": 0.001, "Ga 4p": 0.023}}, "ground_state": {"method": "r²SCAN", "program": "our DFT code", "energy_above_hull_meV_per_atom": 0, "magnetic_order_without_4f_moments": "none"}, "notes_on_the_results": {"notes": ["Within 1.5 eV of the Fermi level the density of states, per eV and atom and averaged over about 0.1 eV, is highest (1.51) at the lower end of that range. Within 1.5 eV of the Fermi level it is lowest (0.050) at the Fermi level.", "The remaining notes are on the crystal's structure and ground state.", "The ground state's bands, in r²SCAN, touch or overlap only slightly, and that functional can close a real gap."]}, "run_times": {"this_property": ["Our DFT code, r²SCAN single point with density of states (24 atoms, 80 k-points, 640-point k-mesh for the density of states): 2.4 min on 16 vCPUs (AMD EPYC)."]}}